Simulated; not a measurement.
{"formula": "BiSb7Te12", "space_group": "C2/m", "property": "point defect", "of": {"defect": "Pb on Bi's site"}, "method": {"name": "r²SCAN+rVV10 supercell at one k-point, searched from several starting structures in PBEsol, corrected for its size, and set against HSE06's band edges", "program": "VASP 6.6.1, with our DFT code for the band edges and the permittivity, and pydefect 0.10.1 for the correction", "known_error": "Twenty-four acceptors' levels were 0.26 eV from measured ones on average, and mostly too deep; formation energies were 0.5 eV off for Schottky and Frenkel pairs, nearly all in halides, and a like calculation of neutral oxygen vacancies was 0.8 eV off."}, "notes": ["Spin–orbit coupling is left out, and could move a level in the 6p shell of Pb by half an eV or more, though hardly one in its 6s shell.", "Only the nearest neighbours are listed, so longer bonds may be left out.", "The remaining notes are on the crystal's structure and ground state.", "The ground state's band edges weren't searched for again with spin–orbit coupling, so its gap with that may be too wide. The ground state's two gaps alone don't show whether spin–orbit coupling has inverted the bands.", "Without spin–orbit coupling, the gap in r²SCAN+rVV10 of a compound of Pb, Bi or Po can be far wider than the real one, as it is in PbTe and Bi₂Te₃.", "With spin–orbit coupling a gap in r²SCAN+rVV10 is usually too narrow, unless the bands are inverted, so it needn't be nearer the real one than the gap without."], "values": {"host_band_gap_eV": 0.48, "stable_charges": [0, -1], "transition_levels": [{"charges": "0/-1", "above_valence_band_eV": 0.0, "below_conduction_band_eV": 0.48, "kind": "shallow acceptor"}], "formation_energy_with_fermi_level_at_valence_band_top_eV": {"0": 0.0, "-1": 0.0}, "formation_energy_with_fermi_level_in_mid_gap_eV": -0.24, "growth_for_these_energies": {"favours_the_defect": "most", "chemical_potentials_from_elements_at_0_K_eV": {"Pb": -0.98, "Bi": -0.77}, "in_equilibrium_with": ["elemental Te", "solid Sb₂Te₃ from the Materials Project", "solid PbSb₆Te₁₀ (structure by analogy)"]}}, "structure": {"cell": {"a": 14.898, "b": 17.192, "c": 11.474, "beta": 115.62}, "sites": [["Bi", "4i", 0.1035, 0, 0.8066], ["Sb", "4i", 0.3949, 0, 0.1879], ["Sb", "8j", 0.1004, 0.2498, 0.8055], ["Sb", "8j", 0.146, 0.375, 0.1919], ["Sb", "8j", 0.1477, 0.1257, 0.1908], ["Te", "2a", 0, 0, 0], ["Te", "2b", 0, 0.5, 0], ["Te", "4g", 0, 0.2499, 0], ["Te", "4i", 0.2198, 0, 0.6411], ["Te", "4i", 0.2852, 0, 0.3531], ["Te", "8j", 0.0341, 0.3754, 0.3547], ["Te", "8j", 0.0393, 0.1284, 0.3591], ["Te", "8j", 0.215, 0.2503, 0.6455], ["Te", "8j", 0.2491, 0.3741, -0.0004]], "relaxed_in": "r²SCAN+rVV10", "starting_structure": "an ordered model of a disordered alloy, made by putting other elements into a structure from the Materials Project or the Crystallography Open Database and relaxing it with the learned potential PET-OMat"}, "ground_state": {"method": "r²SCAN+rVV10", "program": "our DFT code", "energy_above_hull_meV_per_atom": 0, "magnetic_order": "none"}, "notes_on_the_results": {"notes": ["Charges from +1 to −1 were calculated, in a supercell of 80 atoms whose images lie 13.7 Å apart. There, at one mean-value k-point, away from Γ, VASP relaxed eight defect structures with PBEsol, and then, with r²SCAN+rVV10, the best at each charge that the defect held. A relaxation stops, often at its first step in the second functional, once it is predicted to gain under 4 meV more in the first or 8 meV in the second, and that gain is counted. One that runs out of steps may have up to 50 meV left. The size correction (after Kumagai and Oba) uses a static permittivity of 24 to over 200 by axis, from our DFT code's perturbation theory with r²SCAN. That functional gives this crystal a direct gap of only 0.34 eV, so the permittivity is a rough one, from a coarse k-mesh that avoids the points of high symmetry.", "Aligned by the mean electrostatic potential, HSE06's valence-band top lies 0.12 eV below r²SCAN+rVV10's, and its conduction-band bottom 0.05 eV above r²SCAN+rVV10's, whose gap is 0.31 eV with the supercell's settings. These values leave out spin–orbit coupling, which narrows the ground state's gap by 0.14 eV. Unless it is said below, a deep level stays put while those edges move, so its depth changes by that edge's shift.", "The level (0/−1) is shallow: no deeper state of its hole was found by a search that began in PBEsol, and a hydrogen-like model with a calculated band mass of 0.14 free-electron masses binds it by under 0.01 eV.", "At a charge of −1, it has 6 Te at 3.13 to 3.27 Å, where Bi had 6 Te at 3.07 to 3.20 Å."]}, "run_times": {"this_property": ["Our DFT code, r²SCAN single point (40 atoms, 8 k-points): 31 s on 4 vCPUs (Intel Xeon).", "Our DFT code, r²SCAN single point (40 atoms, 36 k-points): 30 s on 16 vCPUs (AMD EPYC).", "Our DFT code, r²SCAN single point with band energies, 4 runs (40 atoms, 3×3×3 k-mesh): from 37 s (bands at 30 k-points) to 77 s (bands at 59 k-points) on 16 vCPUs (AMD EPYC), summing to 3.2 min.", "Our DFT code, r²SCAN single point with band energies (40 atoms, 18 k-points, bands at 4 k-points): 75 s on 4 vCPUs (Intel Xeon 6975P-C).", "Our DFT code, HSE06 single point with band energies (40 atoms, 4 k-points, bands at 5 k-points): 10 min on 32 vCPUs (AMD EPYC).", "Our DFT code, r²SCAN DFPT permittivity and Born charges with their ground state (40 atoms, 9 k-points): 3.4 min on one H100 GPU.", "Our DFT code, r²SCAN DFPT Γ-point phonons with their ground state (40 atoms, 9 k-points): 11 s on one H100 GPU.", "pydefect, finite-size charge corrections, 7 runs: 2 to 4 s each on 4 vCPUs (AMD EPYC), summing to 23 s.", "Its runs, timed or not, include those on the perfect crystal, and any on an element, but not those behind its hull of competing phases."]}}